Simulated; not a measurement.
{"formula": "Ti2MoRu", "space_group": "P4/mmm", "property": "plasma frequency and Fermi velocity", "method": {"name": "r²SCAN", "program": "The DFT code and BoltzTraP2 26.3.1", "known_error": "In our tests on 28 metals, its plasma frequencies missed the measured ones by 13% in the median and were mostly too high, most of all in the magnets Fe and FeSn, at 1.7 and 2.6 times the measured."}, "notes": ["BoltzTraP2 interpolated the bands from 315 irreducible k-points. The sums over the Fermi surface are at 300 K, without spin–orbit coupling. The plasma frequency is Drude's, unscreened. All electrons are taken to have one mean free path λ, which isn't calculated. Correlations that make electrons heavier are left out."], "structure": {"cell": {"a": 4.406, "c": 3.088}, "sites": [["Ti", "2e", 0, 0.5, 0.5], ["Mo", "1a", 0, 0, 0], ["Ru", "1c", 0.5, 0.5, 0]], "relaxed_in": "r²SCAN", "starting_structure": "a calculated one from the Alexandria database"}, "values": {"plasma_frequency_eV": 6.84, "rms_fermi_velocity_1e5_m_per_s": 5.6, "resistivity_times_mean_free_path_1e-16_ohm_m2": 6.27, "lowest_plasma_frequency_eV": 6.54, "highest_plasma_frequency_eV": 7.4, "resistivity_times_mean_free_path_along_best_axis_1e-16_ohm_m2": 5.55, "resistivity_times_mean_free_path_along_worst_axis_1e-16_ohm_m2": 6.71}, "ground_state": {"method": "r²SCAN", "program": "dft", "energy_above_hull_meV_per_atom": 76, "magnetic_order": "none"}, "notes_on_the_results": {"notes": ["The plasma frequency is 6.54 eV in the ab plane and 7.40 along c, with a root mean square of 6.84. On their own k-mesh, these sums have 0.86 states per eV and atom at the Fermi level.", "The resistivity times λ is 6.71 × 10⁻¹⁶ Ω m² in the ab plane and 5.55 along c, with a harmonic mean of 6.27."]}, "run_times": {"this_property": ["r²SCAN single point with band energies, 3 runs (4 atoms, 784 k-points): from 8 s (bands at 135 k-points) to 13 s (bands at 320 k-points) on 4 vCPUs (AMD EPYC), summing to 31 s.", "BoltzTraP2, band interpolation and Boltzmann transport, 2 runs (4 atoms, 6 bands): 10 s (135 irreducible k-points) and 10 s (315 irreducible k-points) on 4 vCPUs (AMD EPYC).", "Together these used 3.4 vCPU-minutes."]}}